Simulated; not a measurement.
{"formula": "Sb2Te2Se", "space_group": "R-3m", "property": "core-level binding energy in X-ray photoemission", "of": {"line": "Te 3d5/2"}, "method": {"name": "HSE06 without the valence electrons' spin–orbit coupling, with a core electron taken out of one atom in a supercell of 45 atoms, and the valence electrons relaxed (ΔSCF)", "program": "dft", "known_error": "In our tests without moments, this calculation in HSE06 put 15 measured lines of elements past Ti too low by 0.4 to 2.8 eV, so only differences between one element's crystals should be set against measurements."}, "notes": ["The hole leaves the supercell charged. The DFT code adds 0.07 eV for its periodic images, with the electrons' permittivity of 18.6 to 33.2 that it gives in r²SCAN.", "Counted from the valence band's top, an energy tells as much of that top as of the atom's charge, and a spectrum that is counted from the Fermi level would lie higher.", "If the valence band's top is mainly of the p states of Te, spin–orbit coupling would raise it, and the energy with it, by tenths of an eV.", "The energies are the calculation's own, with no measured line to set their scale. In the supercell, the DFT code's search for a lower state of the electrons was off. Satellites, vibrations and surfaces are left out.", "The remaining notes are on the crystal's structure and ground state.", "The ground state's two gaps alone don't show whether spin–orbit coupling has inverted the bands.", "Without spin–orbit coupling, a narrow gap in r²SCAN+rVV10 of a compound of Sb, Te, Hg or Tl can be too wide as well as too narrow.", "With spin–orbit coupling a gap in r²SCAN+rVV10 is usually too narrow, unless the bands are inverted, so it needn't be nearer the real one than the gap without."], "caution": "The crystal's structure or ground state is in some doubt; see the notes after the results.", "values": {"binding_energy_from_the_valence_band_top_eV": 569.53, "counted_from": "the valence band's top"}, "structure": {"cell": {"a": 4.199, "c": 30.499}, "sites": [["Sb", "6c", 0, 0, 0.3919], ["Te", "6c", 0, 0, 0.218], ["Se", "3a", 0, 0, 0]], "relaxed_in": "r²SCAN+rVV10", "starting_structure": "a measured one from the Crystallography Open Database"}, "ground_state": {"method": "r²SCAN+rVV10", "program": "dft", "energy_above_hull_meV_per_atom": 0, "magnetic_order": "none"}, "notes_on_the_results": {"notes": ["The same calculation in plain r²SCAN gives 572.34 eV. Part of that difference is the core's own, and alike in all of the element's crystals.", "The remaining notes are on the crystal's structure and ground state.", "Learned potentials relaxed some other structures of this formula and put them higher, and DFT didn't calculate them, so one may still be lower."]}, "run_times": {"this_property": ["HSE06 single point (5 atoms, 54 k-points): 15 s on 16 vCPUs (AMD EPYC).", "r²SCAN DFPT permittivity and Born charges with their ground state (5 atoms, 338 k-points, further k-points of its own for the field's response): 46 s on 16 vCPUs (AMD EPYC).", "pydefect, image-charge correction: 2 s on 4 vCPUs (AMD EPYC).", "HSE06 ΔSCF core-level binding energy from a ground state and a spin-polarised core-hole run (45 atoms, 6 k-points): 30 min on 32 vCPUs (Intel Xeon).", "r²SCAN+rVV10 single point (5 atoms, 54 k-points): 6 s on 4 vCPUs (AMD EPYC).", "r²SCAN single point (5 atoms, 54 k-points): 5 s on 4 vCPUs (AMD EPYC).", "r²SCAN ΔSCF core-level binding energy from a ground state and a spin-polarised core-hole run (45 atoms, 6 k-points): 2.5 min on 16 vCPUs (AMD EPYC).", "Together these used 17 vCPU-hours."]}}